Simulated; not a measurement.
{"formula": "Mn6Ga5", "space_group": "C2/m", "property": "electric field gradients and quadrupole couplings", "method": {"name": "r²SCAN", "program": "dft", "known_error": "In our tests on 74 crystals, none a known magnet or with a U, 83 quadrupole couplings lay typically 10% from the measured ones, but small ones can be far off, and in four salts with nearly degenerate d orbitals Fe's Mössbauer splittings were mostly 1.6 to 3 times too large."}, "notes": ["The gradients are for atoms at rest. Vzz is the tensor's principal value of largest size. A coupling is the size of eQVzz/h, for the isotope's tabulated quadrupole moment Q (Stone, IAEA, INDC(NDS)-0833, 2021). A site's number counts its element's sites in the structure's order.", "The remaining notes are on the crystal's structure and ground state.", "r²SCAN can give a metal moments that are too large, or that the real one lacks, and can choose the wrong order.", "r²SCAN's large moments on Mn made several metals' volumes over 5% too large in our tests."], "caution": "Some of these results are doubtful; see the notes after them.", "values": {"sites": {"Mn1": {"Vzz_1e21_V_per_m2": 4.21, "asymmetry": 0.65, "isotope": "55Mn", "quadrupole_coupling_size_MHz": 33.6, "highest_NQR_line_MHz": 9.41}, "Mn2": {"Vzz_1e21_V_per_m2": -3.94, "asymmetry": 0.23, "isotope": "55Mn", "quadrupole_coupling_size_MHz": 31.5, "highest_NQR_line_MHz": 9.35}, "Mn3": {"Vzz_1e21_V_per_m2": 2.43, "asymmetry": 0.91, "isotope": "55Mn", "quadrupole_coupling_size_MHz": 19.4, "highest_NQR_line_MHz": 5.2}, "Mn4": {"Vzz_1e21_V_per_m2": 3.3, "asymmetry": 0.29, "isotope": "55Mn", "quadrupole_coupling_size_MHz": 26.3, "highest_NQR_line_MHz": 7.77}, "Mn5": {"Vzz_1e21_V_per_m2": 2.9, "asymmetry": 0.79, "isotope": "55Mn", "quadrupole_coupling_size_MHz": 23.1, "highest_NQR_line_MHz": 6.34}, "Ga1": {"Vzz_1e21_V_per_m2": -5.33, "asymmetry": 0.54, "isotope": "69Ga", "quadrupole_coupling_size_MHz": 22.0, "highest_NQR_line_MHz": 11.5}, "Ga2": {"Vzz_1e21_V_per_m2": 8.6, "asymmetry": 0.41, "isotope": "69Ga", "quadrupole_coupling_size_MHz": 35.6, "highest_NQR_line_MHz": 18.3}, "Ga3": {"Vzz_1e21_V_per_m2": 10.7, "asymmetry": 0.58, "isotope": "69Ga", "quadrupole_coupling_size_MHz": 44.1, "highest_NQR_line_MHz": 23.3}, "Ga4": {"Vzz_1e21_V_per_m2": 12.2, "asymmetry": 0.22, "isotope": "69Ga", "quadrupole_coupling_size_MHz": 50.4, "highest_NQR_line_MHz": 25.4}}}, "structure": {"cell": {"a": 10.515, "b": 8.22, "c": 7.983, "beta": 109.29}, "sites": [["Mn", "4e", 0.25, 0.25, 0], ["Mn", "4g", 0, 0.2176, 0], ["Mn", "4i", 0.1031, 0, 0.8072], ["Mn", "4i", 0.3718, 0, 0.4895], ["Mn", "8j", 0.2127, 0.2732, 0.326], ["Ga", "4i", 0.1206, 0, 0.4768], ["Ga", "4i", 0.1811, 0, 0.1566], ["Ga", "4i", 0.3705, 0, 0.9229], ["Ga", "8j", 0.0453, 0.2988, 0.7044]], "relaxed_in": "r²SCAN", "starting_structure": "a guess, made by putting other elements into another crystal's structure, and relaxing or resizing it with learned potentials"}, "ground_state": {"method": "r²SCAN", "program": "dft", "energy_above_hull_meV_per_atom": 56, "magnetic_order": "ferrimagnetic"}, "notes_on_the_results": {"notes": ["By Löwdin's projections, Ga2's p orbital along the axis of Vzz holds 0.74 electrons, and the two across it 0.96 each on average; Ga3's p orbital along the axis of Vzz holds 0.68 electrons, and the two across it 0.93 each on average; Ga4's p orbital along the axis of Vzz holds 0.60 electrons, and the two across it 0.94 each on average. These counts move charge from anions to cations, so they compare only between sites with like neighbours, and to about 0.03 electron. In our tests such counts followed large changes of a gradient, but not always those of about 10%.", "At Mn1, Mn2, Mn3, Mn4 and Mn5, a coarser mesh of k-points may change the gradient by up to a quarter, or by 0.04 × 10²¹ V/m² where it is small.", "The gradients are those of the magnetic state, whose order, uneven filling of the orbitals or slight distortion can give a site a gradient or an asymmetry that the structure's symmetry forbids. Where it makes a site's atoms differ, the largest is given. Vzz runs from −5.33 to −5.01 at Ga1, from +10.3 to +10.7 at Ga3, from +11.5 to +12.2 at Ga4, from +2.21 to +2.43 at Mn3, from +2.08 to +3.30 at Mn4 and from −2.47 to +2.90 at Mn5. An NQR line leaves out the hyperfine field of that order, which would split it.", "Where the asymmetry is near 1, Vzz's sign and axis say little.", "The remaining notes are on the crystal's structure and ground state.", "Another structure of this formula, one built by analogy with a form of V₆Ga₅, in space group P6_3/mmc, lies 19 meV per atom below the crystal.", "A non-collinear magnetic order, of which none was calculated, is likely to be lower.", "In its magnetic order, a distortion shifts atoms by up to 0.09 Å, which is averaged out in the structure that is given."]}, "run_times": {"this_property": ["r²SCAN single point with electric field gradients, 2 runs (22 atoms, spin-polarised): 3.5 min (288 k-points) and 6.4 min (594 k-points) on 16 vCPUs (AMD EPYC).", "r²SCAN single point (22 atoms, 288 k-points, spin-polarised): 3.9 min on 16 vCPUs (AMD EPYC).", "Together these used 3.7 vCPU-hours."]}}